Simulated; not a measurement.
{"formula": "ZrAl", "space_group": "Cmcm", "property": "surface energy and work function", "of": {"face": "(0 2 1)", "termination": "Al, with Zr at 1.09 Å beneath it as cut"}, "method": {"name": "r²SCAN on a slab", "program": "dft", "known_error": "In our r²SCAN tests, work functions were 0.2 eV too low on average and up to 0.7 (37 faces of 16 crystals), and five elements' mean surface energies within 21% of measurement; compounds' are untested."}, "notes": ["The surface stress is rough: in our test on one face of a metal, it went from 0.8 to 1.9 N/m with the mesh and the thickness.", "The cut breaks 25.7 Zr–Al (2.89 to 2.94 Å), 8.6 Zr–Zr (3.37 Å) and 4.3 Al–Al (2.64 Å) bonds per nm², for the two new faces together.", "The slab is bare and stoichiometric. A learned potential (PET-OMat) chose its cut and starting positions, from which r²SCAN relaxed it. A reconstruction may have been missed, and no other thickness was tried."], "caution": "The crystal's structure or ground state is in some doubt; see the notes after the results.", "values": {"surface_energy_J_per_m2": 1.94, "work_function_eV": 4.46, "tensile_surface_stress_averaged_over_directions_N_per_m": 2.1, "outer_atoms_move_out_from_slab_middle_A": {"Al": -0.03}}, "structure": {"cell": {"a": 3.369, "b": 10.904, "c": 4.274}, "sites": [["Zr", "4c", 0, 0.1592, 0.25], ["Al", "4c", 0, 0.4289, 0.25]], "relaxed_in": "r²SCAN", "starting_structure": "a calculated one from the Materials Project", "slab": {"atoms": 20, "thickness_A": 16.8, "surface_cell": {"a": 3.37, "b": 7.13, "gamma": 103.7}}}, "ground_state": {"method": "r²SCAN", "program": "dft", "energy_above_hull_meV_per_atom": 22, "magnetic_order": "none"}, "notes_on_the_results": {"notes": ["The remaining notes are on the crystal's structure and ground state.", "Learned potentials relaxed some other structures of this formula and put them higher, and DFT didn't calculate them, so one may still be lower."]}, "run_times": {"this_property": ["The learned potential PET-OMat, first guess at the structure, which DFT may not use (4 atoms): 8 s on 4 vCPUs (Intel Xeon).", "The learned potential PET-OMat, screening and relaxations of candidate slabs, 4 runs (at most 112 atoms): from 20 s (1 face) to 66 s (12 faces) on 16 vCPUs, summing to 2.3 min.", "r²SCAN relaxation in a fixed cell, 3 runs (cell with vacuum): from 10 s (12 atoms, 99 k-points, 4 steps) to 29 s (20 atoms, 66 k-points, 4 steps) on 16 vCPUs (AMD EPYC), summing to 51 s.", "r²SCAN single point, 3 runs (cell with vacuum): from 11 s (12 atoms, 221 k-points) to 32 s (20 atoms, 136 k-points) on 16 vCPUs (AMD EPYC), summing to 60 s.", "r²SCAN single point, 3 runs (4 atoms): from 25 s (2,652 k-points) to 42 s (2,720 k-points) on 4 vCPUs (AMD EPYC), summing to 93 s.", "Together these used 73 vCPU-minutes.", "These runs were for 3 cuts of its faces together."]}}